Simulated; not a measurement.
{"formula": "SrMnPF", "space_group": "P4/nmm", "property": "refractive index and optical absorption", "method": {"name": "r²SCAN by independent particles, moved to HSE06's gap, without excitons, local fields, phonons or spin–orbit coupling", "program": "dft", "known_error": "We have no test on magnets, and in our tests on 54 other crystals with direct gaps over 1.2 eV, it missed the refractive index measured below the gap by 3% on average."}, "notes": ["In a magnet one shift for all transitions is crude, and those within an ion's own shell, which colour many such crystals, are missing.", "The onsets share the error of HSE06's gap. In our tests on 44 magnetic insulators of 3d metals, HSE06 missed the measured gap, mostly an edge of absorption, by 0.7 eV on average, and was usually too wide.", "The remaining notes are on the crystal's structure and ground state.", "r²SCAN can choose the wrong magnetic order, or give one to a crystal that really has none."], "caution": "Some of these results are doubtful; see the notes after them.", "values": {"refractive_index_at_long_wavelengths": 2.59, "electronic_permittivity": 6.71, "refractive_index_at_589_nm": 3.12, "refractive_index_at_589_nm_by_polarisation": {"across c": 3.38, "along c": 2.53}, "birefringence_at_long_wavelengths": 0.397, "birefringence_at_589_nm": 0.846, "abbe_number": null, "onset_of_direct_absorption_at_1_per_μm_eV": 1.99, "onset_above_band_gap_eV": 0.08, "onset_of_direct_absorption_at_10_per_μm_eV": 2.55, "direct_absorption_at_589_nm_per_μm": 7.4, "efficiency_of_an_ideal_solar_cell_0.5_μm_thick_by_direct_absorption_percent": 21.8}, "structure": {"origin_choice": 2, "cell": {"a": 4.038, "c": 8.965}, "sites": [["Sr", "2c", 0.25, 0.25, 0.3419], ["Mn", "2a", 0.75, 0.25, 0], ["P", "2c", 0.25, 0.25, 0.8454], ["F", "2b", 0.75, 0.25, 0.5]], "relaxed_in": "r²SCAN", "starting_structure": "a calculated one from the Materials Project"}, "ground_state": {"method": "r²SCAN", "program": "dft", "energy_above_hull_meV_per_atom": 0, "magnetic_order": "antiferromagnetic"}, "notes_on_the_results": {"notes": ["Every transition is moved up by 0.65 eV, which makes the least direct gap 1.99 eV, as in HSE06. The band gap in HSE06 is 1.91 eV, and without phonons nothing is absorbed between the two.", "The transition across r²SCAN's least direct gap, at Γ, is allowed: its Kane energy 2|p|²/m is 2.4 eV, as a mean over polarisations (3.6 across c and 0.00 along c). That is summed over the 2 transitions within about 0.03 eV of the lowest.", "Some polarisation reaches 1 per μm at 1.99 eV, and at 2.39 eV all of them do, a spread of 0.40 eV. By axis, it is first reached at 1.99 eV across c and 2.39 eV along c.", "Up to 9 eV, the mean ε₂, smoothed, has 5 peaks, of which the lowest in energy and the most prominent are 6.7 at 2.9 eV, 7.4 at 3.5 eV, 6.6 at 5.4 eV and 6.8 at 6.7 eV.", "Light of 589 nm lies above the direct gap, so the index there is the real part of a complex one, which we haven't tested and which can change fast with the wavelength. The mean index rises by 0.4898 from 656 to 486 nm, for an Abbe number of 4.3, which doesn't count, since the crystal absorbs at or near those wavelengths.", "Sunlight (AM1.5G) offers 16.8 mA/cm² above the band gap of 1.91 eV, of which a film 500 nm thick on a mirror, with no reflection at its front, absorbs 14.7. With only the radiative loss of a perfect absorber with that gap, a film's efficiency would be 21.8%.", "The remaining notes are on the crystal's structure and ground state.", "Without a U, the gap in r²SCAN of a compound with moments on an open d shell can be several times too narrow."]}, "run_times": {"this_property": ["HSE06 single point with band energies (8 atoms, 75 k-points, bands at 6 k-points, spin-polarised): 2.0 min on 16 vCPUs (AMD EPYC).", "r²SCAN single point with independent-particle optics, 2 runs (8 atoms, 294 k-points, spin-polarised): 50 s (1 k-point for the optics, 32 empty bands) and 6.9 min (50 empty bands) on 4 vCPUs (AMD EPYC).", "Together these used 63 vCPU-minutes."]}}